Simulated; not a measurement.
{"material": "amorphous SiO₂/largely crystalline HfO₂ with an oxide layer of 50% Na and 50% Tc, at 10.9×10¹⁴ cations/cm²", "family": "thinner and thicker dipole layers between amorphous silica and largely crystalline hafnia", "design": {"dopant": "Na", "codopant": "Tc", "share": 50, "cations": 12}, "added_cations_1e14_per_cm2": {"Na": 5.44, "Tc": 5.44}, "method": "Learned potentials made this structure. NEP89 quenched the two films, and PET-MAD relaxed them, and then, with every mass set to 25 u, melted the middle of the stack at 5000 K, held it at 3200 K for 4.5 ps, cooled it to 1400 K in 9 ps and then to 100 K, and relaxed it. r²SCAN at 500 eV (PAW, Γ point, dipole correction) then relaxed it for up to 12 steps, towards 0.12 eV/Å. Atoms tagged 0 stayed where the potentials put them, and those tagged 2 moved as one body. The undoped stacks' and crystalline oxides' values were calculated beforehand in the DFT code, with the same PAW files. A threshold shift is the vacuum step of a blank, which is the same stack with a layer of HfO₂, less this stack's. In trials with Tc alone, at eight cations a cell, no chain of bonds joined the silica to the hafnia in 8 of 11 cells. The shift of such a cell is that of two separate faces with the oxide between them, and not of a bonded gate stack. The blank's layer has as many cations as this one. What HSE06 adds to the blank is taken from a blank with eight. No cell was tested for whether bonds still join the silica to the hafnia.", "check_against_measurements": "At this dose the method failed its check. With La, Al and Y, mean shifts from the blank were 0.37 V off, where predicting no shift gives 0.29, though the three came out in the measured order. From the stack with no layer, which wasn't the check's zero, they were 0.20 V off. The measured values were interpolated or scaled from other doses, and the other elements and quantities are unchecked at this one. No measured shift was compared for Na. No measured shift was compared for Tc.", "limits": "There is no silicon channel, gate metal or fixed charge, and the layer was put at the interface by hand. The potentials have no explicit long-range electrostatics. PET-MAD's energies favour large dipoles more than r²SCAN's do, so it probably exaggerates differences between layers. The slab's free faces can set its gap. The melt's height is fixed by an assumed volume for each oxide, which the added thickness mostly repeats.", "note": "This is one small glass. Its step scatters from glass to glass by 0.6 to 1.2 V, depending on the layer, so only the mean of many is a prediction. A state's shares are as the DFT code divides it among the atoms, and another division would give other shares.", "zero_of_the_shifts": "The blank only adds HfO₂ to HfO₂, which should shift nothing, yet its vacuum step lies 0.41 ± 0.05 V from that of the stack with no layer, for an unknown cause. So the zero of these shifts is unsure by about that much, and those from the blank were mostly more negative than the measured ones.", "left_out_of_the_mean_because": "the gap was under 0.2 eV", "r2SCAN": {"vacuum_step_hafnia_less_silica_eV": -2.118, "slab_gap_eV": 0.065, "highest_filled_state_shares": {"O": 0.93, "Si": 0.05, "Hf": 0.0, "Na": 0.02, "Tc": 0.0}, "lowest_empty_state_shares": {"O": 0.48, "Si": 0.0, "Hf": 0.02, "Na": 0.0, "Tc": 0.49}, "threshold_shift_V": 0.568, "largest_force_left_eV_per_angstrom": 0.243, "dopants": {"Na": {"effective_coordination_number": 3.68, "oxygen_bond_angstrom": 2.323, "share_of_its_oxygens_on_Si": 0.28, "share_of_its_oxygens_on_Hf": 0.22}, "Tc": {"effective_coordination_number": 3.99, "oxygen_bond_angstrom": 1.726, "share_of_its_oxygens_on_Si": 0.04, "share_of_its_oxygens_on_Hf": 0.36}}, "Si_O_Si_bridges": 45, "oxygens_on_one_Si": 6, "O_O_bonds": 0}, "structure_from_the_learned_potentials": {"cell_angstrom": [10.5, 10.5, 32.0], "elements": "O Si O Si O O O Si O O Si Si O O Si Si O Si O Si O O O O O O Si O O Si Si O Si O O O O O O O O O Si O Si Si Si Si O O O O O O O O Si Si O O O O Si Si O O Si O O O O Si O O Hf O Hf O O O O O O O Hf Hf O Hf O O O O O O O O O O O Hf O Hf O O O Hf Hf O Hf O Hf O O O O Hf O O O O O Hf Hf Hf O Hf O Hf O O O O O Hf Hf O Hf Hf Hf O Hf O Hf O O Na Na Tc Tc O O O O O O Na O Tc O O O O O Tc O O Na O Na O O O Tc O O O O Na O Tc", "tags": "100110101110011100010110001110011100100000011001011110001000101100111110121121111111111222122111222222212111222122212121222111112221211222211122111111111111111111111111111111111111", "positions_angstrom": [[0.554, 0.402, 13.036], [8.084, 5.656, 6.476], [2.458, 1.23, 7.673], [0.765, 1.475, 11.931], [3.863, 5.916, 9.713], [4.621, 7.228, 5.382], [2.606, 3.025, 9.691], [8.967, 0.831, 7.061], [6.067, 5.011, 10.457], [5.784, 7.658, 10.0], [3.023, 3.242, 11.241], [7.81, 8.662, 6.678], [7.625, 8.585, 8.311], [8.448, 6.726, 10.414], [3.003, 6.162, 11.079], [6.511, 9.005, 9.422], [8.011, 5.58, 8.105], [2.859, 3.557, 5.644], [8.404, 7.239, 6.15], [8.34, 6.593, 12.026], [5.014, 1.647, 7.119], [8.914, 8.013, 12.559], [10.071, 2.669, 11.939], [6.356, 9.006, 6.046], [0.539, 3.223, 7.841], [4.599, 8.04, 7.845], [6.053, 3.413, 10.702], [9.294, 4.295, 10.003], [6.758, 6.624, 12.339], [5.016, 5.669, 5.796], [3.93, 6.607, 8.271], [0.705, 2.832, 16.578], [1.232, 7.393, 9.095], [2.521, 4.744, 11.639], [9.648, 1.973, 6.112], [4.716, 5.544, 7.374], [0.911, 0.879, 10.376], [10.43, 6.488, 8.829], [6.643, 5.344, 5.712], [5.637, 10.237, 8.635], [2.336, 6.854, 8.029], [2.965, 3.714, 7.255], [6.07, 1.26, 8.266], [7.434, 3.111, 11.549], [5.703, 6.48, 11.121], [10.417, 3.417, 6.322], [4.815, 8.59, 6.316], [8.472, 9.5, 11.808], [9.85, 0.458, 8.355], [9.679, 9.553, 10.704], [9.713, 0.605, 16.849], [2.209, 2.23, 12.154], [1.78, 7.138, 10.65], [3.967, 4.629, 5.049], [7.546, 1.38, 7.619], [0.984, 8.976, 8.921], [10.34, 1.83, 17.587], [3.644, 0.997, 6.531], [3.87, 9.921, 6.1], [9.304, 4.615, 6.092], [4.648, 3.056, 11.492], [1.226, 3.705, 5.34], [9.071, 5.747, 9.306], [8.973, 3.759, 11.515], [8.76, 9.914, 6.273], [3.258, 1.998, 5.284], [0.111, 10.221, 9.574], [7.166, 9.601, 10.774], [6.03, 2.382, 9.447], [8.995, 5.149, 12.443], [8.183, 0.029, 12.938], [2.073, 2.758, 8.207], [3.989, 9.329, 15.387], [3.154, 9.043, 25.13], [7.911, 1.77, 19.719], [8.488, 7.86, 23.235], [1.402, 7.929, 25.415], [1.306, 2.362, 23.305], [8.13, 5.373, 22.885], [7.841, 3.972, 20.393], [8.294, 2.59, 23.326], [5.14, 7.66, 20.817], [0.029, 5.168, 21.376], [3.4, 3.201, 17.752], [9.964, 6.409, 22.824], [0.937, 6.676, 19.91], [4.763, 7.598, 23.323], [10.152, 0.016, 26.518], [8.401, 4.113, 26.944], [4.9, 4.113, 26.951], [4.952, 1.205, 15.937], [8.404, 1.307, 26.893], [1.404, 9.367, 26.942], [5.216, 2.553, 23.268], [4.92, 9.249, 12.84], [1.188, 4.743, 19.146], [10.151, 9.043, 25.128], [8.401, 9.365, 26.944], [4.901, 6.556, 26.894], [3.153, 5.263, 26.52], [10.149, 1.266, 24.933], [3.154, 0.012, 26.52], [1.399, 6.557, 26.887], [2.806, 1.626, 20.93], [1.398, 1.309, 26.89], [1.636, 0.22, 20.059], [3.21, 6.266, 22.678], [8.414, 10.346, 19.873], [6.652, 0.014, 26.52], [3.154, 3.793, 25.129], [8.4, 2.678, 25.418], [9.652, 2.261, 20.96], [6.648, 3.794, 25.13], [3.154, 1.266, 24.938], [4.902, 9.364, 26.947], [8.888, 9.27, 21.494], [6.646, 6.517, 24.938], [1.414, 7.066, 23.24], [6.649, 9.045, 25.128], [10.066, 7.65, 21.18], [10.152, 6.515, 24.934], [8.4, 7.928, 25.418], [6.65, 5.262, 26.522], [10.043, 1.492, 22.766], [0.961, 7.081, 17.875], [6.566, 0.704, 22.947], [3.08, 9.361, 20.979], [6.997, 3.84, 22.232], [1.405, 4.115, 26.944], [3.153, 6.516, 24.936], [4.905, 1.307, 26.896], [2.6, 10.155, 18.284], [8.403, 6.554, 26.888], [3.229, 2.384, 22.651], [10.075, 3.922, 19.857], [10.153, 3.791, 25.129], [4.902, 7.926, 25.419], [1.404, 2.677, 25.416], [10.153, 5.263, 26.517], [8.554, 0.083, 22.984], [6.588, 6.966, 22.68], [5.602, 5.29, 22.2], [4.901, 2.676, 25.42], [6.65, 1.268, 24.936], [4.284, 6.658, 11.949], [0.661, 8.741, 13.162], [3.37, 4.4, 19.792], [4.824, 9.349, 21.044], [6.525, 1.045, 16.478], [7.488, 1.862, 15.348], [3.081, 4.308, 22.317], [2.318, 5.254, 16.276], [6.166, 5.267, 18.744], [6.705, 9.254, 21.968], [0.778, 1.6, 18.902], [6.106, 0.726, 12.695], [0.963, 8.826, 19.366], [2.382, 3.588, 16.442], [7.528, 6.938, 20.713], [2.67, 6.604, 20.786], [1.361, 8.993, 16.12], [0.215, 10.41, 21.604], [9.179, 5.61, 18.842], [4.152, 8.292, 14.051], [6.695, 1.827, 21.296], [3.068, 2.989, 15.039], [9.505, 0.798, 14.551], [9.166, 2.776, 18.31], [5.538, 7.989, 16.75], [6.633, 1.713, 18.129], [4.695, 0.046, 22.505], [6.914, 9.872, 16.497], [1.996, 8.569, 17.627], [7.457, 7.508, 18.048], [5.146, 7.039, 14.672], [2.569, 7.753, 13.626], [3.486, 7.732, 17.57], [9.055, 9.248, 17.76], [5.322, 10.138, 19.656], [7.529, 6.18, 19.134]]}, "structure_after_r2SCAN": {"cell_angstrom": [10.5, 10.5, 32.0], "elements": "O Si O Si O O O Si O O Si Si O O Si Si O Si O Si O O O O O O Si O O Si Si O Si O O O O O O O O O Si O Si Si Si Si O O O O O O O O Si Si O O O O Si Si O O Si O O O O Si O O Hf O Hf O O O O O O O Hf Hf O Hf O O O O O O O O O O O Hf O Hf O O O Hf Hf O Hf O Hf O O O O Hf O O O O O Hf Hf Hf O Hf O Hf O O O O O Hf Hf O Hf Hf Hf O Hf O Hf O O Na Na Tc Tc O O O O O O Na O Tc O O O O O Tc O O Na O Na O O O Tc O O O O Na O Tc", "tags": "100110101110011100010110001110011100100000011001011110001000101100111110121121111111111222122111222222212111222122212121222111112221211222211122111111111111111111111111111111111111", "positions_angstrom": [[0.451, 0.474, 13.1], [8.084, 5.656, 6.476], [2.458, 1.23, 7.673], [0.734, 1.486, 11.952], [3.865, 5.902, 9.708], [4.621, 7.228, 5.382], [2.593, 3.017, 9.694], [8.967, 0.831, 7.061], [6.06, 5.026, 10.478], [5.777, 7.666, 10.004], [3.006, 3.23, 11.244], [7.81, 8.662, 6.678], [7.625, 8.585, 8.311], [8.437, 6.737, 10.422], [2.99, 6.152, 11.066], [6.504, 9.004, 9.414], [8.011, 5.58, 8.105], [2.859, 3.557, 5.644], [8.404, 7.239, 6.15], [8.312, 6.613, 12.032], [5.014, 1.647, 7.119], [8.877, 8.035, 12.574], [10.048, 2.701, 11.962], [6.356, 9.006, 6.046], [0.539, 3.223, 7.841], [4.599, 8.04, 7.845], [6.037, 3.428, 10.698], [9.284, 4.314, 10.01], [6.73, 6.656, 12.349], [5.016, 5.669, 5.796], [3.93, 6.607, 8.271], [-0.182, 3.652, 16.497], [1.233, 7.393, 9.092], [2.522, 4.734, 11.644], [9.648, 1.973, 6.112], [4.716, 5.544, 7.374], [0.874, 0.875, 10.408], [10.43, 6.488, 8.829], [6.643, 5.344, 5.712], [5.637, 10.237, 8.635], [2.336, 6.854, 8.029], [2.965, 3.714, 7.255], [6.07, 1.26, 8.266], [7.421, 3.113, 11.542], [5.674, 6.496, 11.132], [10.417, 3.417, 6.322], [4.815, 8.59, 6.316], [8.461, 9.511, 11.805], [9.85, 0.458, 8.355], [9.645, 9.552, 10.69], [9.075, 1.301, 16.785], [2.195, 2.212, 12.156], [1.77, 7.112, 10.628], [3.967, 4.629, 5.049], [7.546, 1.38, 7.619], [0.984, 8.976, 8.921], [9.54, 2.594, 17.519], [3.644, 0.997, 6.531], [3.87, 9.921, 6.1], [9.304, 4.615, 6.092], [4.636, 3.05, 11.483], [1.226, 3.705, 5.34], [9.067, 5.765, 9.307], [8.95, 3.781, 11.514], [8.76, 9.914, 6.273], [3.258, 1.998, 5.284], [0.102, 10.213, 9.578], [7.148, 9.613, 10.77], [6.027, 2.372, 9.461], [8.945, 5.159, 12.456], [8.13, 0.046, 12.928], [2.073, 2.758, 8.207], [3.498, 9.929, 14.946], [2.26, 9.672, 25.078], [7.036, 2.466, 19.635], [7.601, 8.534, 23.166], [0.508, 8.558, 25.364], [0.419, 3.006, 23.256], [7.246, 6.052, 22.824], [6.987, 4.704, 20.313], [7.37, 3.238, 23.265], [4.295, 8.378, 20.735], [-0.848, 5.845, 21.329], [2.521, 4.428, 17.357], [9.094, 7.095, 22.751], [0.125, 7.378, 19.865], [3.873, 8.262, 23.262], [9.259, 0.645, 26.467], [7.507, 4.743, 26.893], [4.006, 4.742, 26.9], [4.23, 2.07, 15.715], [7.51, 1.937, 26.842], [0.51, 9.997, 26.891], [4.333, 3.217, 23.22], [4.571, 9.513, 12.444], [0.337, 5.454, 19.115], [9.258, 9.673, 25.078], [7.507, 9.995, 26.893], [4.008, 7.186, 26.843], [2.26, 5.892, 26.469], [9.255, 1.896, 24.882], [2.26, 0.642, 26.47], [0.505, 7.187, 26.836], [1.924, 2.304, 20.864], [0.504, 1.938, 26.839], [0.736, 0.946, 19.965], [2.348, 6.892, 22.65], [7.55, 11.046, 19.792], [5.758, 0.643, 26.469], [2.261, 4.423, 25.078], [7.506, 3.307, 25.367], [8.747, 2.951, 20.915], [5.754, 4.424, 25.079], [2.26, 1.896, 24.887], [4.009, 9.994, 26.896], [8.012, 9.957, 21.426], [5.753, 7.146, 24.887], [0.538, 7.721, 23.204], [5.756, 9.674, 25.077], [9.216, 8.355, 21.119], [9.258, 7.145, 24.883], [7.507, 8.558, 25.367], [5.757, 5.892, 26.471], [9.149, 2.16, 22.703], [0.516, 7.705, 17.863], [5.698, 1.421, 22.869], [2.185, 10.056, 20.89], [6.128, 4.542, 22.141], [0.511, 4.745, 26.893], [2.259, 7.146, 24.885], [4.012, 1.937, 26.845], [1.721, 10.971, 18.22], [7.51, 7.184, 26.837], [2.344, 3.013, 22.607], [9.242, 4.588, 19.789], [9.259, 4.421, 25.078], [4.008, 8.556, 25.368], [0.51, 3.307, 25.365], [9.259, 5.893, 26.466], [7.671, 0.756, 22.919], [5.702, 7.65, 22.609], [4.712, 5.975, 22.119], [4.007, 3.306, 25.37], [5.757, 1.898, 24.885], [4.25, 6.679, 11.947], [0.342, 8.905, 13.722], [2.439, 4.904, 19.678], [3.926, 10.05, 20.984], [5.768, 1.871, 16.334], [6.847, 2.709, 15.342], [2.203, 4.932, 22.266], [1.09, 6.078, 15.63], [5.41, 5.959, 18.607], [5.811, 9.957, 21.907], [-0.05, 2.465, 18.883], [6.098, 0.712, 12.277], [0.117, 9.523, 19.232], [1.395, 4.491, 16.084], [6.677, 7.62, 20.646], [1.818, 7.287, 20.783], [0.734, 9.621, 16.05], [-0.684, 11.102, 21.526], [8.385, 6.335, 18.783], [3.82, 8.731, 13.777], [5.82, 2.54, 21.209], [2.051, 3.709, 14.765], [9.262, 1.229, 14.414], [8.301, 3.463, 18.233], [4.902, 8.823, 16.57], [5.772, 2.46, 18.029], [3.812, 0.768, 22.429], [6.182, 10.702, 16.346], [1.336, 9.3, 17.593], [6.676, 8.248, 18.014], [4.885, 7.663, 14.597], [2.333, 7.973, 13.368], [2.926, 8.7, 17.597], [8.181, 10.032, 17.646], [4.433, 10.877, 19.625], [6.729, 6.89, 19.053]]}, "run_times": ["melt and quench of 2 cells with the learned potential PET-MAD, 64 runs (180 atoms): 3,535 to 6,091 s each on 4 vCPUs (AMD EPYC).", "r²SCAN relaxation, 128 runs (180 atoms): 208 to 1,401 s each on 16 vCPUs (AMD EPYC, Intel Xeon).", "HSE06 single point (180 atoms): 2,008 s on 16 vCPUs (AMD EPYC)."]}